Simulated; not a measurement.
{"formula": "LiFe(SO4)(OH)", "space_group": "P2_1/c", "property": "Bader charges", "method": {"name": "r²SCAN+U (U = 2.5 eV on Fe), with Bader's analysis of the density", "program": "our DFT code", "known_error": "In our tests on over 100 crystals, our DFT code's and VASP's mean charges of an element differed by 0.01 e in the median, and by about 0.3 e at most, in perchlorates, where our DFT code's match a calculation with all the electrons."}, "notes": ["Sites are numbered by element in the order of the structure's list, and are given only where an element's atoms differ by 0.05 e or more.", "A Bader charge is not an oxidation state: in a salt it's usually smaller, and in an alloy it also counts how the atoms share the space.", "Our own script averages the atoms' charges, and gives any maximum of the density on a bond between two like atoms of a non-metal or metalloid to those atoms.", "The remaining notes are on the crystal's structure and ground state.", "In our tests on oxides, the gap in r²SCAN with a U missed measured ones by 0.5 eV on average, and was about as often too wide as too narrow.", "r²SCAN+U can choose the wrong magnetic order, or give one to a crystal that really has none."], "caution": "The crystal's structure or ground state is in some doubt; see the notes after the results.", "values": {"mean_charges_e": {"Li": 0.91, "Fe": 1.52, "H": 0.61, "S": 4.09, "O": -1.43}, "charges_of_unlike_sites_e": {"O1": -1.48, "O2": -1.45, "O3": -1.45, "O4": -1.43, "O5": -1.32}, "mean_basin_volumes_Å3": {"Li": 3.2, "Fe": 10.0, "H": 1.8, "S": 3.4, "O": 14.7}}, "structure": {"cell": {"a": 9.567, "b": 5.501, "c": 7.393, "beta": 109.41}, "sites": [["Li", "4e", 0.0794, 0.0697, 0.3196], ["Fe", "4e", 0.4442, 0.2371, 0.3723], ["H", "4e", 0.3286, 0.0042, 0.5922], ["S", "4e", 0.2083, 0.5656, 0.5109], ["O", "4e", 0.0949, 0.077, 0.8648], ["O", "4e", 0.1576, 0.6824, 0.0138], ["O", "4e", 0.237, 0.0491, 0.2016], ["O", "4e", 0.3494, 0.5636, 0.4649], ["O", "4e", 0.4273, 0.0755, 0.6258]], "relaxed_in": "r²SCAN+U (U = 2.5 eV on Fe)", "starting_structure": "a measured one from the Crystallography Open Database"}, "ground_state": {"method": "r²SCAN+U", "program": "our DFT code", "energy_above_hull_meV_per_atom": 0, "magnetic_order": "antiferromagnetic"}, "notes_on_the_results": {"notes": ["The remaining notes are on the crystal's structure and ground state.", "One compound that might be among its lowest competing phases, Fe₇S₈ (from the Materials Project, space group P3_121, with 45 atoms in its primitive cell), went uncalculated, so the energy above the hull may be too low."]}, "run_times": {"this_property": ["Our DFT code, r²SCAN+U single point with Bader charges (36 atoms, 100 k-points, spin-polarised): 94 s on 16 vCPUs (AMD EPYC)."]}}